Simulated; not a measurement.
{"formula": "W2NCl8", "space_group": "P-1", "property": "a calculation that gave no result", "of": {"calculation": "a fit to the energies of spin orders", "settings": {"transition": "Curie"}}, "method": {"name": "a fit to the energies of spin orders, for the crystal as relaxed in r²SCAN+U+rVV10 (U = 3 eV on W)", "program": "The DFT code for the ground state"}, "notes": ["The remaining notes are on the crystal's structure and ground state.", "r²SCAN+U+rVV10 can choose the wrong magnetic order, or give one to a crystal that really has none."], "caution": "The crystal's structure or ground state is in some doubt; see the notes after the results.", "structure": {"cell": {"a": 6.237, "b": 6.308, "c": 6.953, "alpha": 89.76, "beta": 98.73, "gamma": 97.11}, "sites": [["W", "2i", 0.0528, 0.904, 0.7678], ["N", "1a", 0, 0, 0], ["Cl", "2i", 0.1128, 0.8036, 0.4129], ["Cl", "2i", 0.218, 0.6142, 0.8758], ["Cl", "2i", 0.2803, 0.2954, 0.3115], ["Cl", "2i", 0.3791, 0.1144, 0.7767]], "relaxed_in": "r²SCAN+U+rVV10 (U = 3 eV on W)", "starting_structure": "a calculated one from the Materials Project"}, "ground_state": {"method": "r²SCAN+U+rVV10", "program": "dft", "energy_above_hull_meV_per_atom": 40, "magnetic_order": "ferromagnetic", "kind_of_order_is_decided_in_this_method": false}, "notes_on_the_results": {"notes": ["The calculation in r²SCAN+U+rVV10 (U = 3 eV on W) gave no ordering temperature. The couplings were to be fitted to the energies of collinear orders. 16 runs were made, in cells of up to 22 atoms, of which 5 are left out, for moments that changed their sizes or directions. The k-meshes have 20 to 40 points. That leaves too few to fix the couplings, so there are no values. Spins that turn over or change size with their order don't follow a Heisenberg model.", "The remaining notes are on the crystal's structure and ground state.", "The magnetic order is undecided, since the lowest states are too close to rank with confidence.", "Where a spin is spread over several atoms, as here, the gap in r²SCAN+U+rVV10 was mostly from a tenth to nearly all of HSE06's in our tests."]}, "run_times": {"this_calculation": ["r²SCAN+U+rVV10 single point, 20 runs (spin-polarised): from 8 s (22 atoms, 20 k-points) to 27 s (22 atoms, 3×3×3 k-mesh) on 16 vCPUs (AMD EPYC), summing to 4.9 min."]}}